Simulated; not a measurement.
{"series": "Responses to fields and strains: Al0.67Sc0.33N with 8 X on cation sites, in a cell of 48 formula units, as a film at -1% strain", "what_changes": "the element X", "about": "These values are gathered from the members' own records, and the series may have further members that aren't given here. A pair of members is compared in the methods that have both. The methods disagree on it if two put it in opposite orders, each by more than any stated margin, and it's otherwise too close to tell if one is within that margin. Signs are counted likewise. A percentage is null where the mean size is within the margin. Agreement between methods doesn't show that they're right.", "quantities": [{"quantity": "the wurtzite phase's static permittivity along c", "methods_and_checks": ["DFT, for one domain at 0 K, from structures that the learned potential PET-MAD proposed. Each functional has its own relaxations. Against measurements, the static permittivity of stress-free cells in r²SCAN+rVV10 had errors of −35 to +15% (9 values) in AlN and its alloys."], "members": [{"member": "B", "r²SCAN+rVV10": 15.86, "r²SCAN": 15.96, "PBEsol": 17.2, "LDA": 16.8}, {"member": "Y", "r²SCAN+rVV10": 14.76, "r²SCAN": 14.7, "PBEsol": 15.95, "LDA": 15.84}, {"member": "La", "r²SCAN+rVV10": 16.35, "r²SCAN": 16.43, "PBEsol": 17.36, "LDA": 17.09}, {"member": "Ga", "r²SCAN+rVV10": 12.32, "r²SCAN": 12.33, "PBEsol": 13.08, "LDA": 12.87}], "agreement": {"margin": 0.05, "all methods": {"on_each_member's_sign": {"agree": 4, "disagree": 0}, "on_each_pair's_order": {"agree": 6, "disagree": 0}}, "r²SCAN against r²SCAN+rVV10": {"on_each_member's_sign": {"agree": 4, "disagree": 0}, "on_each_pair's_order": {"agree": 6, "disagree": 0}, "mean_difference": 0.0325, "mean_absolute_difference_as_percent_of_the_mean_size": 0.4, "mean_absolute_difference_in_changes_between_members_as_percent_of_their_mean_size": 4.2}, "PBEsol against r²SCAN+rVV10": {"on_each_member's_sign": {"agree": 4, "disagree": 0}, "on_each_pair's_order": {"agree": 6, "disagree": 0}, "mean_difference": 1.07, "mean_absolute_difference_as_percent_of_the_mean_size": 7.3, "mean_absolute_difference_in_changes_between_members_as_percent_of_their_mean_size": 14.6}, "LDA against r²SCAN+rVV10": {"on_each_member's_sign": {"agree": 4, "disagree": 0}, "on_each_pair's_order": {"agree": 6, "disagree": 0}, "mean_difference": 0.827, "mean_absolute_difference_as_percent_of_the_mean_size": 5.6, "mean_absolute_difference_in_changes_between_members_as_percent_of_their_mean_size": 13.6}}}, {"quantity": "the wurtzite phase's e33, in C/m²", "methods_and_checks": ["DFT, for one domain at 0 K, from structures that the learned potential PET-MAD proposed. Each functional has its own relaxations. Against measurements, the constants e of stress-free cells in r²SCAN+rVV10 had errors of −13 to +24% (14 values) in AlN and its alloys."], "members": [{"member": "B", "r²SCAN+rVV10": 2.13, "r²SCAN": 2.0, "PBEsol": 2.31, "LDA": 2.51}, {"member": "Y", "r²SCAN+rVV10": 2.62, "r²SCAN": 2.51, "PBEsol": 2.84, "LDA": 3.01}, {"member": "La", "r²SCAN+rVV10": 1.89, "r²SCAN": 1.8, "PBEsol": 2.04, "LDA": 2.14}, {"member": "Ga", "r²SCAN+rVV10": 1.97, "r²SCAN": 1.88, "PBEsol": 2.03, "LDA": 2.18}], "agreement": {"margin": 0.015, "all methods": {"on_each_member's_sign": {"agree": 4, "disagree": 0}, "on_each_pair's_order": {"agree": 5, "disagree": 0, "too_close_to_tell": 1}}, "r²SCAN against r²SCAN+rVV10": {"on_each_member's_sign": {"agree": 4, "disagree": 0}, "on_each_pair's_order": {"agree": 6, "disagree": 0}, "mean_difference": -0.105, "mean_absolute_difference_as_percent_of_the_mean_size": 4.9, "mean_absolute_difference_in_changes_between_members_as_percent_of_their_mean_size": 6.0}, "PBEsol against r²SCAN+rVV10": {"on_each_member's_sign": {"agree": 4, "disagree": 0}, "on_each_pair's_order": {"agree": 5, "disagree": 0, "too_close_to_tell": 1}, "mean_difference": 0.152, "mean_absolute_difference_as_percent_of_the_mean_size": 7.1, "mean_absolute_difference_in_changes_between_members_as_percent_of_their_mean_size": 21.7}, "LDA against r²SCAN+rVV10": {"on_each_member's_sign": {"agree": 4, "disagree": 0}, "on_each_pair's_order": {"agree": 6, "disagree": 0}, "mean_difference": 0.307, "mean_absolute_difference_as_percent_of_the_mean_size": 14.3, "mean_absolute_difference_in_changes_between_members_as_percent_of_their_mean_size": 28.5}}}, {"quantity": "the wurtzite phase's d33 with its plane clamped, in pm/V", "methods_and_checks": ["DFT, for one domain at 0 K, from structures that the learned potential PET-MAD proposed. Each functional has its own relaxations. Against measurements, the constants d of stress-free cells in r²SCAN+rVV10 had errors of −22 to +28% (9 values) in AlN and its alloys."], "members": [{"member": "B", "r²SCAN+rVV10": 9.41, "r²SCAN": 8.79, "PBEsol": 11.26, "LDA": 11.91}, {"member": "Y", "r²SCAN+rVV10": 14.39, "r²SCAN": 13.59, "PBEsol": 17.67, "LDA": 18.29}, {"member": "La", "r²SCAN+rVV10": 9.03, "r²SCAN": 8.57, "PBEsol": 10.74, "LDA": 10.93}, {"member": "Ga", "r²SCAN+rVV10": 8.14, "r²SCAN": 7.64, "PBEsol": 9.08, "LDA": 9.55}], "agreement": {"margin": 0.05, "all methods": {"on_each_member's_sign": {"agree": 4, "disagree": 0}, "on_each_pair's_order": {"agree": 6, "disagree": 0}}, "r²SCAN against r²SCAN+rVV10": {"on_each_member's_sign": {"agree": 4, "disagree": 0}, "on_each_pair's_order": {"agree": 6, "disagree": 0}, "mean_difference": -0.595, "mean_absolute_difference_as_percent_of_the_mean_size": 5.8, "mean_absolute_difference_in_changes_between_members_as_percent_of_their_mean_size": 6.0}, "PBEsol against r²SCAN+rVV10": {"on_each_member's_sign": {"agree": 4, "disagree": 0}, "on_each_pair's_order": {"agree": 6, "disagree": 0}, "mean_difference": 1.95, "mean_absolute_difference_as_percent_of_the_mean_size": 19.0, "mean_absolute_difference_in_changes_between_members_as_percent_of_their_mean_size": 37.4}, "LDA against r²SCAN+rVV10": {"on_each_member's_sign": {"agree": 4, "disagree": 0}, "on_each_pair's_order": {"agree": 6, "disagree": 0}, "mean_difference": 2.43, "mean_absolute_difference_as_percent_of_the_mean_size": 23.7, "mean_absolute_difference_in_changes_between_members_as_percent_of_their_mean_size": 42.2}}}, {"quantity": "the wurtzite phase's thickness coupling kt², in %", "methods_and_checks": ["DFT, for one domain at 0 K, from structures that the learned potential PET-MAD proposed. Each functional has its own relaxations. Against measurements, the coupling of stress-free cells in r²SCAN+rVV10 had errors of −4 to +94% (7 values) in AlN and its alloys."], "members": [{"member": "B", "r²SCAN+rVV10": 12.5, "r²SCAN": 11.1, "PBEsol": 14.6, "LDA": 16.7}, {"member": "Y", "r²SCAN+rVV10": 22.4, "r²SCAN": 20.8, "PBEsol": 26.2, "LDA": 28.2}, {"member": "La", "r²SCAN+rVV10": 10.5, "r²SCAN": 9.6, "PBEsol": 12.5, "LDA": 13.4}, {"member": "Ga", "r²SCAN+rVV10": 12.8, "r²SCAN": 11.6, "PBEsol": 13.7, "LDA": 15.4}], "agreement": {"margin": 0.15, "all methods": {"on_each_member's_sign": {"agree": 4, "disagree": 0}, "on_each_pair's_order": {"agree": 5, "disagree": 1}}, "r²SCAN against r²SCAN+rVV10": {"on_each_member's_sign": {"agree": 4, "disagree": 0}, "on_each_pair's_order": {"agree": 6, "disagree": 0}, "mean_difference": -1.27, "mean_absolute_difference_as_percent_of_the_mean_size": 8.8, "mean_absolute_difference_in_changes_between_members_as_percent_of_their_mean_size": 6.4}, "PBEsol against r²SCAN+rVV10": {"on_each_member's_sign": {"agree": 4, "disagree": 0}, "on_each_pair's_order": {"agree": 5, "disagree": 1}, "mean_difference": 2.2, "mean_absolute_difference_as_percent_of_the_mean_size": 15.1, "mean_absolute_difference_in_changes_between_members_as_percent_of_their_mean_size": 24.4}, "LDA against r²SCAN+rVV10": {"on_each_member's_sign": {"agree": 4, "disagree": 0}, "on_each_pair's_order": {"agree": 5, "disagree": 1}, "mean_difference": 3.88, "mean_absolute_difference_as_percent_of_the_mean_size": 26.6, "mean_absolute_difference_in_changes_between_members_as_percent_of_their_mean_size": 30.3}}}, {"quantity": "the wurtzite phase's C33, in GPa", "methods_and_checks": ["DFT, for one domain at 0 K, from structures that the learned potential PET-MAD proposed. Each functional has its own relaxations. Against measurements, the stiffness of stress-free cells in r²SCAN+rVV10 had errors of −16 to +14% (19 values) in AlN and its alloys."], "members": [{"member": "B", "r²SCAN+rVV10": 227.0, "r²SCAN": 228.0, "PBEsol": 205.0, "LDA": 210.0}, {"member": "Y", "r²SCAN+rVV10": 182.0, "r²SCAN": 185.0, "PBEsol": 161.0, "LDA": 165.0}, {"member": "La", "r²SCAN+rVV10": 209.0, "r²SCAN": 211.0, "PBEsol": 190.0, "LDA": 196.0}, {"member": "Ga", "r²SCAN+rVV10": 243.0, "r²SCAN": 246.0, "PBEsol": 224.0, "LDA": 228.0}], "agreement": {"margin": 1.5, "all methods": {"on_each_member's_sign": {"agree": 4, "disagree": 0}, "on_each_pair's_order": {"agree": 6, "disagree": 0}}, "r²SCAN against r²SCAN+rVV10": {"on_each_member's_sign": {"agree": 4, "disagree": 0}, "on_each_pair's_order": {"agree": 6, "disagree": 0}, "mean_difference": 2.25, "mean_absolute_difference_as_percent_of_the_mean_size": 1.0, "mean_absolute_difference_in_changes_between_members_as_percent_of_their_mean_size": 3.5}, "PBEsol against r²SCAN+rVV10": {"on_each_member's_sign": {"agree": 4, "disagree": 0}, "on_each_pair's_order": {"agree": 6, "disagree": 0}, "mean_difference": -20.2, "mean_absolute_difference_as_percent_of_the_mean_size": 9.4, "mean_absolute_difference_in_changes_between_members_as_percent_of_their_mean_size": 5.5}, "LDA against r²SCAN+rVV10": {"on_each_member's_sign": {"agree": 4, "disagree": 0}, "on_each_pair's_order": {"agree": 6, "disagree": 0}, "mean_difference": -15.5, "mean_absolute_difference_as_percent_of_the_mean_size": 7.2, "mean_absolute_difference_in_changes_between_members_as_percent_of_their_mean_size": 7.0}}}]}